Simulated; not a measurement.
{"property": "how strain changes a point defect's energies", "host": "rock-salt TaC", "formula": "TaC", "defect": "O on a site of C", "symbol": "O_C", "method": "Plane-wave PAW DFT, in a supercell of 128 sites with 6×6×6 k-points, Methfessel–Paxton smearing of 0.2 eV and the defect's own symmetry, at 0 K and without vibrations, dispersion or spin–orbit coupling. It started on that site and was rattled and relaxed, and no other site was searched. PBEsol relaxed the atoms to 0.005 eV/Å without strain, and to 0.01 at each strain of the series. r²SCAN and RPBE each moved the atoms again, without strain. Each method has its own lattice and elastic constants, and its cutoff's middle is 510 eV in PBEsol, 570 eV in r²SCAN and 510 eV in RPBE. Each relaxed cell was searched for lower electronic states of that symmetry. A strained one starts from the unstrained structure and magnetic order, so another form may come lower under strain. Dipoles come from the stress less the perfect supercell's, averaged over the defect's own symmetry.", "known_error": "On about 4×4×4 k-points the main method (PBEsol, or RPBE in Fe, Co and Ni) missed 63 measured volumes of solutes and vacancies in elemental metals by just over 25% of their mean size on average, with every clear sign right, which narrowly fails a mark that was set beforehand. It was worst in iron and for both vacancies that were checked, whose contractions came out about twice the measured ones. No compound was checked. The series' departures from straight lines depend on the k-mesh, and are unsure.", "definitions": "Strain and stress are positive in tension. The conventional cell's a lies along x and its b in the plane of x and y, and tensors are listed as xx, yy, zz, yz, xz and xy. The elastic dipole is minus the formation energy's slope in the strain, with the atoms' chemical potentials fixed. The relaxation volume is that energy's slope in the pressure, where 1 Å³ is 6.24 meV/GPa. It's the crystal's change of volume at a fixed number of sites. An atom's listed neighbours are only its nearest, and may leave out bonds that are over about a tenth longer. Under biaxial strain the crystal is a film on the named plane with a free face, and under uniaxial stress a bar along the named direction with free sides, both by linear elasticity.", "notes": [], "host_crystal": {"space_group": "Fm-3m", "a_b_c_Å": {"PBEsol": [4.439, 4.439, 4.439], "r²SCAN": [4.462, 4.462, 4.462], "RPBE": [4.495, 4.495, 4.495]}, "volume_per_atom_Å3": {"PBEsol": 10.93, "r²SCAN": 11.1, "RPBE": 11.35}, "bulk_modulus_GPa": {"PBEsol": 342, "r²SCAN": 336, "RPBE": 310}, "elastic_constants_in_PBEsol_GPa": {"C11": 774, "C12": 125, "C44": 185}}, "structure_in_PBEsol": {"point_group_within_0.04_Å": "m-3m", "in_words": "One O has 6 Ta at 2.35 Å, and lies on a site of C, which in the perfect crystal has 6 neighbours at a mean 2.22 Å.", "nearest_atoms_Å": ["O 0.00 0.00 0.00", "Ta -2.35 0.00 0.00", "Ta 0.00 0.00 -2.35", "Ta 0.00 2.35 0.00", "Ta 0.00 -2.35 0.00", "Ta 0.00 0.00 2.35", "Ta 2.35 0.00 0.00"]}, "Bader_charges_and_volumes_in_PBEsol": "O -1.39 e and 10.5 Å³; the perfect host's C -1.86 e and 10.9 Å³; the perfect host's Ta +1.86 e and 10.9 Å³", "elastic_dipole_eV": {"PBEsol": [2.7, 2.7, 2.7, 0.0, 0.0, 0.0], "r²SCAN": [3.2, 3.2, 3.2, 0.0, 0.0, 0.0], "RPBE": [3.8, 3.8, 3.8, 0.0, 0.0, 0.0]}, "relaxation_volume_Å3": {"PBEsol": 1.3, "r²SCAN": 1.5, "RPBE": 2.0}, "slopes_of_the_formation_energy": {"meV_per_%_of_biaxial_strain": {"(0 0 1)": {"PBEsol": -46, "r²SCAN": -52, "RPBE": -63}}, "meV_per_%_of_strain_under_uniaxial_stress": {"[1 0 0]": {"PBEsol": -20, "r²SCAN": -22, "RPBE": -27}}}, "agreement_of_the_methods": "Each of the defect's volumes and slopes has 3 methods. Of the 3 that aren't close to zero, they agree on every sign, and their range is a median 27% of the largest size.", "series_in_PBEsol": {"hydrostatic_pressure": {"volume_change_%": [-1.5, 0.0, 1.5], "pressure_GPa": [5.29, 0.0, -4.95], "defect": {"change_in_formation_energy_meV": [38, 0, -44], "mean_distance_from_O_to_its_6_nearest_Ta_Å": [2.331, 2.348, 2.366]}}, "biaxial_strain_on_(0 0 1)": {"strain_%": [-2.0, -1.0, 0.0, 1.0, 2.0], "stress_GPa": [-19.4, -9.12, 0.0, 8.07, 15.19], "volume_change_per_unit_strain": 1.68, "defect": {"change_in_formation_energy_meV": [57, 38, 0, -51, -118], "mean_distance_from_O_to_its_6_nearest_Ta_Å": [2.312, 2.33, 2.348, 2.368, 2.389]}}, "uniaxial_stress_along_[1 0 0]": {"strain_%": [-1.0, 0.0, 1.0], "stress_GPa": [-7.79, 0.0, 7.01], "volume_change_per_unit_strain": 0.72, "defect": {"change_in_formation_energy_meV": [18, 0, -23], "mean_distance_from_O_to_its_6_nearest_Ta_Å": [2.341, 2.348, 2.357]}}}, "run_times": ["PBEsol relaxation, in the DFT code (128 atoms): 118 s on 32 vCPUs (AMD EPYC 9755).", "PBEsol relaxation and search for lower states of the perfect supercell, in the DFT code (128 atoms): 226 s on 32 vCPUs (Intel Xeon).", "PBEsol relaxation and search for lower states, in the DFT code (128 atoms): 546 s on 32 vCPUs (AMD EPYC).", "PBEsol relaxations and searches for lower states under strain of the perfect supercell, in the DFT code, 3 runs (128 atoms): 459 to 2,389 s each on 32 vCPUs (AMD EPYC, Intel Xeon).", "PBEsol relaxations and searches for lower states under strain, in the DFT code, 3 runs (128 atoms): 2,842 to 3,548 s each on 32 vCPUs (AMD EPYC, Intel Xeon).", "r²SCAN relaxation and search for lower states of the perfect supercell, in the DFT code (128 atoms): 641 s on 32 vCPUs (Intel Xeon).", "r²SCAN relaxation and search for lower states, in the DFT code (128 atoms): 2,223 s on 32 vCPUs (AMD EPYC 9755).", "RPBE relaxation and search for lower states of the perfect supercell, in the DFT code (128 atoms): 214 s on 32 vCPUs (Intel Xeon).", "RPBE relaxation and search for lower states, in the DFT code (128 atoms): 1,005 s on 32 vCPUs (AMD EPYC 9755)."]}